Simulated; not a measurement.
{"formula": "Ba4IrAuI2", "space_group": "P2/m", "property": "band gap", "method": {"name": "HSE06, without phonons or spin–orbit coupling", "program": "dft", "known_error": "In our tests HSE06 closed several narrow gaps, of up to 0.3 eV, and an optical one of 0.75 eV. A zero can also be false where the real crystal has a lower symmetry."}, "notes": ["The calculation keeps the crystal's symmetry, so it could miss a gap that needs orbitals or charges to order, or atoms to pair."], "structure": {"cell": {"a": 7.932, "b": 4.563, "c": 8.911, "beta": 106.71}, "sites": [["Ba", "2m", 0.2442, 0, 0.7942], ["Ba", "2n", 0.2185, 0.5, 0.1993], ["Ir", "1a", 0, 0, 0], ["Au", "1e", 0.5, 0.5, 0], ["I", "1f", 0, 0.5, 0.5], ["I", "1g", 0.5, 0, 0.5]], "relaxed_in": "r²SCAN+rVV10", "starting_structure": "a calculated one from the Alexandria database"}, "values": {"band_gap_eV": 0.0, "band_gap_with_spin_orbit_eV": null}, "ground_state": {"method": "r²SCAN+rVV10", "program": "dft", "energy_above_hull_meV_per_atom": 21, "band_gap_eV": 0.0, "band_gap_with_spin_orbit_eV": 0.0, "magnetic_order": "none"}, "notes_on_the_results": {"notes": ["HSE06 with spin–orbit coupling wasn't run, since so plain a metal would have no gap with it either."]}, "run_times": {"this_property": ["HSE06 single point with band energies (8 atoms, 50 k-points, bands at 13 k-points): 31 s on 16 vCPUs (Intel Xeon).", "HSE06 single point (8 atoms, 50 k-points): 25 s on 16 vCPUs (Intel Xeon).", "Together these used 15 vCPU-minutes."]}}